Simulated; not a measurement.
{"material": "amorphous Si₆₂Al₃₁Ge₇ oxide", "family": "silicate glasses and oxynitrides", "design": {"base": "Si", "second": "Al", "second_percent": 31, "third": "Ge", "third_percent": 7, "fourth": null, "fourth_percent": 0, "nitrogen": 0}, "nominal_atomic_percent": {"Al": 10.9, "Ge": 2.46, "O": 64.85, "Si": 21.79}, "method": "One cell of this glass, which learned potentials quenched from the melt and DFT then relaxed. One cell's values scatter about the glass's. Springs kept the hot anions from pairing. So fast a quench leaves more disorder than a real glass has, and the composition may really crystallise or unmix. VASP then calculated the cells in r²SCAN+rVV10 at one k-point, without spin. A cell counts as relaxed if no force is over 0.15 eV/Å. A learned potential proposes how the ions follow a strain or a field, and directions in which it slides are pinned. That can leave one cell's modulus a fifth too high. The moduli are Voigt's averages, an upper bound. Neighbours are counted within 1.32 times the cation's usual distance to its three nearest anions, and their means are over the cations. The mean bond length averages each kind of bond's median. The formation energy is from the elements' crystals and molecules, whose runs had their own cutoff and k-meshes, with no correction. The electrons' responses are plain r²SCAN's. The spectrum is of independent electrons on a finer mesh, with the empty bands raised by HSE06's shift. Tauc's line is fitted where α is 30,000 to 200,000 per cm, and no gap is given where it ends well below the cells' lowest transitions. The index is at 633 nm, from ε∞ in a finite field, with that spectrum's dispersion.", "check_against_measurements": {"summary": "Against measurements on dense films and bulk glasses of oxides and oxynitrides, this method's mean error, and its root-mean-square error in a change, were: density 1% low and 5% (45 cases); Young's modulus 18% low and 21% (29 cases); index 1% high and 3% (34 cases); dielectric constant κ 3% low and 37% (76 cases); Tauc gap 13% low and 23% (31 cases, and 1 with no value). Over amorphous materials of all sorts, they were 1% high and 2% for 50 bond lengths, and 1% high and 13% for 53 coordination numbers. No formation energy or thermal conductivity was compared.", "properties": {"density": {"bar": "met", "least_change_taken_as_resolved": "12%"}, "Young's modulus": {"bar": "missed, with an error in a change of 21% (23% among films), against a bar of 11% and 64% for predicting no change", "least_change_taken_as_resolved": "26%"}, "refractive index": {"bar": "missed, with an error in a change of 4.1% among films, against a bar of 3.5% and 19% for predicting no change", "least_change_taken_as_resolved": "7%"}, "dielectric constant κ": {"bar": "missed, with an error in a change of 37% (45% among films), against a bar of 15% and 90% for predicting no change", "least_change_taken_as_resolved": "45%"}, "Tauc gap": {"bar": "missed, with an error in a change of 23%, against a bar of 9% and 39% for predicting no change", "least_change_taken_as_resolved": "26%"}, "mean bond length": {"bar": "missed, with an error in a change of 2.7% among films, against a bar of 2% and 22% for predicting no change", "least_change_taken_as_resolved": "4%"}, "mean coordination number": {"bar": "missed, with an error in a change of 13% (15% among films), against a bar of 10% and 69% for predicting no change", "least_change_taken_as_resolved": "17%"}}}, "atoms_in_the_cell": {"Al": 10, "Ge": 2, "O": 63, "Si": 22}, "density_g_per_cm3": 2.573, "youngs_modulus_gpa": 83.648, "mean_coordination": 4.0, "mean_bond_length_angstrom": 1.664, "formation_energy_ev_per_atom": -2.908, "bulk_modulus_gpa": 59.378, "shear_modulus_gpa": 33.057, "failures": [], "structure_from_the_learned_potential": {"cubic_cell_side_angstrom": 11.071, "positions_angstrom": {"Al": [[2.857, 7.672, 0.961], [6.499, 9.449, 8.505], [7.014, 4.265, 7.736], [8.335, 1.565, 7.094], [7.768, 7.062, 9.057], [0.861, 4.706, 6.692], [4.143, 4.56, 3.905], [7.727, 5.994, 5.793], [1.166, 1.348, 1.466], [3.828, 0.884, 1.604]], "Ge": [[2.933, 2.03, 9.821], [1.79, 10.291, 9.02]], "O": [[0.486, 3.208, 7.514], [3.345, 6.074, 1.364], [8.747, 5.562, 1.98], [2.45, 8.572, 2.395], [4.239, 6.213, 4.447], [8.68, 10.957, 7.429], [8.743, 3.799, 11.02], [10.382, 7.377, 3.13], [2.508, 4.088, 3.534], [10.345, 10.237, 9.341], [8.191, 8.714, 8.437], [2.283, 0.131, 2.247], [11.027, 4.93, 3.094], [8.969, 5.809, 4.635], [6.813, 2.086, 10.556], [5.695, 9.774, 7.053], [10.44, 8.746, 7.167], [9.695, 1.956, 6.1], [9.37, 1.512, 9.884], [4.97, 0.36, 0.46], [4.731, 1.263, 2.987], [4.619, 8.85, 4.843], [4.792, 4.473, 10.911], [1.784, 9.994, 4.598], [2.913, 3.669, 9.308], [4.514, 1.5, 9.305], [7.157, 4.295, 5.944], [1.22, 1.18, 5.792], [3.745, 0.089, 5.854], [0.124, 9.82, 2.621], [6.208, 7.951, 9.568], [6.517, 10.836, 9.477], [1.732, 1.043, 9.079], [8.123, 3.044, 8.435], [6.961, 2.278, 4.005], [10.619, 5.698, 0.196], [8.705, 10.644, 0.356], [4.849, 3.462, 5.097], [10.879, 6.078, 6.92], [6.71, 1.984, 6.586], [6.661, 9.09, 0.848], [5.462, 4.318, 8.42], [5.859, 6.608, 0.84], [0.121, 0.54, 0.394], [5.151, 4.514, 2.457], [2.462, 5.293, 6.8], [10.222, 8.274, 0.649], [8.651, 9.232, 2.533], [0.525, 3.613, 5.151], [10.561, 7.322, 9.256], [1.758, 10.179, 7.257], [2.674, 1.894, 0.559], [4.207, 7.295, 6.854], [6.134, 10.968, 4.724], [6.493, 7.132, 5.514], [0.623, 2.445, 2.656], [7.76, 5.938, 7.687], [1.746, 7.57, 7.888], [3.621, 6.098, 9.066], [7.116, 0.252, 2.308], [8.2, 6.274, 10.493], [4.164, 8.514, 0.128], [1.52, 7.532, 10.939]], "Si": [[3.012, 6.556, 7.621], [4.237, 4.632, 9.405], [9.039, 5.33, 0.403], [11.062, 7.198, 10.812], [4.787, 5.402, 1.188], [2.142, 10.917, 5.879], [6.334, 2.967, 5.342], [6.22, 0.924, 3.47], [5.715, 0.907, 10.233], [5.056, 10.194, 5.647], [0.136, 7.405, 7.751], [0.969, 3.76, 3.518], [9.458, 9.709, 8.034], [7.728, 10.076, 1.512], [9.925, 0.179, 10.59], [10.128, 8.668, 2.228], [1.708, 9.814, 3.003], [0.165, 2.326, 6.211], [4.899, 7.326, 5.363], [5.683, 8.039, 0.107], [9.739, 5.888, 3.247], [8.236, 2.636, 10.043]]}}, "structure_relaxed_by_dft": {"cubic_cell_side_angstrom": 10.961, "positions_angstrom": {"Al": [[2.83, 7.891, 0.781], [6.488, 9.428, 8.496], [6.874, 4.191, 7.632], [8.156, 1.567, 7.032], [7.651, 6.988, 8.955], [0.686, 4.513, 6.624], [3.995, 4.533, 3.817], [7.623, 5.948, 5.703], [1.156, 1.327, 1.549], [3.827, 1.005, 1.771]], "Ge": [[3.064, 1.816, 9.9], [1.464, 9.82, 9.12]], "O": [[0.267, 3.062, 7.518], [3.024, 6.2, 0.937], [8.907, 5.586, 1.889], [2.292, 8.593, 2.246], [3.976, 6.217, 4.266], [8.588, 10.9, 7.516], [8.991, 3.886, 10.771], [10.487, 7.375, 3.101], [2.463, 3.785, 3.491], [10.488, 10.13, 9.191], [8.166, 8.64, 8.411], [2.302, 0.227, 2.427], [0.066, 4.933, 3.22], [8.885, 5.919, 4.556], [6.964, 2.134, 10.612], [5.701, 9.609, 7.034], [10.293, 8.686, 6.89], [9.482, 1.794, 5.958], [9.436, 1.51, 9.782], [4.957, 0.525, 0.585], [4.736, 1.227, 3.163], [4.529, 8.789, 4.793], [4.461, 4.312, 10.696], [1.829, 9.753, 4.716], [2.729, 3.293, 9.044], [4.681, 1.626, 9.296], [7.178, 4.235, 5.856], [1.127, 0.953, 6.018], [3.724, 0.044, 5.975], [0.106, 9.906, 2.789], [6.137, 7.887, 9.427], [6.537, 10.756, 9.535], [2.264, 0.236, 9.722], [8.04, 3.003, 8.349], [6.989, 2.237, 3.993], [10.808, 5.921, 0.073], [8.654, 10.463, 0.292], [4.836, 3.542, 4.987], [10.57, 5.891, 6.822], [6.533, 2.005, 6.56], [6.61, 8.931, 0.867], [5.286, 4.252, 8.227], [5.598, 6.505, 0.656], [0.213, 0.427, 0.442], [4.79, 4.538, 2.269], [2.289, 5.1, 6.543], [10.331, 8.417, 0.671], [8.597, 9.088, 2.518], [0.465, 3.384, 5.143], [10.419, 7.439, 9.013], [1.814, 9.867, 7.439], [2.661, 1.966, 0.701], [4.111, 7.108, 6.73], [6.192, 10.8, 4.764], [6.342, 6.984, 5.323], [0.393, 2.383, 2.633], [7.609, 5.883, 7.603], [1.62, 7.393, 7.596], [3.283, 5.839, 8.866], [7.101, 0.229, 2.289], [8.295, 6.366, 10.393], [4.145, 8.664, 10.955], [1.503, 8.345, 10.291]], "Si": [[2.873, 6.34, 7.373], [3.988, 4.4, 9.159], [9.22, 5.412, 0.322], [0.016, 7.448, 10.526], [4.43, 5.375, 0.978], [2.15, 10.66, 6.027], [6.275, 2.971, 5.258], [6.253, 0.868, 3.511], [5.815, 0.995, 10.286], [5.05, 10.066, 5.652], [0.022, 7.282, 7.465], [0.907, 3.613, 3.533], [9.384, 9.596, 7.886], [7.678, 9.929, 1.496], [9.894, 0.179, 10.531], [10.13, 8.69, 2.29], [1.703, 9.784, 3.106], [0.046, 2.142, 6.21], [4.756, 7.22, 5.212], [5.596, 7.988, 0.046], [9.769, 5.92, 3.243], [8.33, 2.677, 9.947]]}}, "run_times": ["melt and quench on the learned potential PET-MAD-S 1.6 (with VASP's single points, to correct its pressure), 6 runs (97 to 102 atoms): 5,372 to 6,376 s each on 4 vCPUs (AMD EPYC, Intel Xeon).", "r²SCAN+rVV10 relaxation in VASP, 6 runs (97 to 102 atoms): 590 to 19,407 s each on 16 vCPUs (AMD EPYC).", "r²SCAN response to a field in VASP, 3 runs (97 to 102 atoms): 1,155 to 2,266 s each on 16 vCPUs (AMD EPYC).", "r²SCAN response to a field in VASP (again, by damped steps, as the Born charges had missed their sum rule), 2 runs (97 to 100 atoms): 2,199 to 2,574 s each on 16 vCPUs (AMD EPYC, Intel Xeon).", "r²SCAN+rVV10 force constants in VASP, 3 runs (97 to 102 atoms): 970 to 1,954 s each on 16 vCPUs (AMD EPYC, Intel Xeon).", "r²SCAN+rVV10 elastic constants in VASP, 6 runs (97 to 102 atoms): 1,712 to 18,947 s each on 16 vCPUs (AMD EPYC, Intel Xeon).", "HSE06 levels in VASP, 4 runs (97 to 102 atoms): 155 to 1,957 s each on 16 vCPUs (AMD EPYC).", "r²SCAN optical spectrum in VASP, 4 runs (97 to 102 atoms): 592 to 1,359 s each on 16 vCPUs (AMD EPYC).", "r²SCAN response to a field in VASP, with no result: 562 s on 16 vCPUs (AMD EPYC)."]}